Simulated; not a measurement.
{"formula": "Y3CuGeSe7", "space_group": "P6_3", "property": "orbital make-up of the electronic states", "method": {"name": "r²SCAN, with Löwdin's projections of the states", "program": "our DFT code", "known_error": "In our tests on 61 crystals, our DFT code and VASP agreed within 0.05 eV on a centre and 1 point on a share nine times in ten, but another choice of orbitals often changes a share by 10 to 60% of itself, and typically moves a centre by 0.1 eV, or by 0.3 for an early metal's d and 0.7 for a metal's p."}, "notes": ["Our DFT code projects the states on free atoms' orbitals, made orthogonal by Löwdin's method, and our own script averages over energy, so counts and shares are approximate.", "A shell's centre is the mean energy of the middle 80% of its filled states, over all its element's atoms, and its marks are the means around their 10% and 90% points. Its count includes its share of the bonds, so a formally empty shell has one too.", "Energies are from the valence-band top, and states are counted down to −12 eV, or −17 for Y 4d, Ge 4s, Ge 4p and Se 4p. A shell may have gaps between its marks, so its centre is a mean and needn't be a level. Weight in a distant band can pull a mark far out, and the centre too.", "The shares of the highest filled and the lowest empty state are means over any states that are degenerate with them. Those within 0.3 eV can differ, since a flatter band nearby can outweigh that state.", "The rest of the states lies in shells that aren't named, such as most elements' outer s, or in no orbital, as between the atoms. Most metals' empty p shells aren't projected on, so their neighbours' counts and shares take in part of that weight.", "The d shell of Y is wide enough to take in part of the neighbours' states, so its weight in the filled states can be too high.", "These states are calculated without spin–orbit coupling, which would split Se 4p.", "The remaining notes are on the crystal's structure and ground state.", "r²SCAN puts Cu's and Ag's filled d levels too high, so such a compound's gap is typically 0.6 to 1.1 eV too narrow, and can close."], "values": {"filled_shells": {"Y 4d": {"electrons_per_atom": 1.8, "centre_eV": null, "lower_mark_eV": null, "upper_mark_eV": -0.9}, "Cu 3d": {"electrons_per_atom": 9.7, "centre_eV": -1.76, "lower_mark_eV": -3.2, "upper_mark_eV": -0.6}, "Ge 4s": {"electrons_per_atom": 1.3, "centre_eV": -9.72, "lower_mark_eV": -14.3, "upper_mark_eV": -6.3}, "Ge 4p": {"electrons_per_atom": 2.2, "centre_eV": null, "lower_mark_eV": null, "upper_mark_eV": -2.2}, "Se 4p": {"electrons_per_atom": 4.6, "centre_eV": -2.6, "lower_mark_eV": -4.6, "upper_mark_eV": -0.8}}, "shares_within_0.3_eV_of_the_valence_band_top_percent": {"Se 4p": 64, "Cu 3d": 25, "Y 4d": 8, "the rest": 3}, "shares_within_0.3_eV_of_the_conduction_band_bottom_percent": {"Se 4p": 41, "Ge 4s": 24, "Y 4d": 21, "Ge 4p": 2, "Cu 3d": 1, "the rest": 11}, "shares_of_the_highest_filled_state_percent": {"Se 4p": 69, "Cu 3d": 22, "Y 4d": 5, "Ge 4p": 1, "the rest": 2}, "shares_of_the_lowest_empty_state_percent": {"Se 4p": 41, "Ge 4s": 27, "Y 4d": 18, "Ge 4p": 1, "the rest": 13}}, "structure": {"cell": {"a": 10.267, "c": 6.18}, "sites": [["Y", "6c", 0.1406, 0.3573, 0], ["Cu", "2a", 0, 0, 0.4282], ["Ge", "2b", "1/3", "2/3", 0.5832], ["Se", "2b", "1/3", "2/3", 0.2038], ["Se", "6c", 0.0938, 0.5724, 0.7456], ["Se", "6c", 0.1064, 0.2615, 0.4491]], "relaxed_in": "r²SCAN", "starting_structure": "a calculated one from the Materials Project"}, "ground_state": {"method": "r²SCAN", "program": "our DFT code", "energy_above_hull_meV_per_atom": 9, "magnetic_order": "none"}, "notes_on_the_results": {"notes": ["Part of Y 4d lies far down, among the s bands, which pull its lower mark down to −11.1 eV, and can pull its centre too, which comes out at −3.26 eV, so neither is given as a value.", "Part of Ge 4p lies far down, among the s bands, which pull its lower mark down to −13.0 eV, and can pull its centre too, which comes out at −5.94 eV, so neither is given as a value."]}, "run_times": {"this_property": ["Our DFT code, r²SCAN single point with density of states (24 atoms, 36 k-points, 441-point k-mesh for the density of states): 1.7 min on 16 vCPUs (AMD EPYC)."]}}